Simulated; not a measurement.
{"reaction": "[WO₃(OH)]⁻ + C₆H₆O₃ ⇌ [WO₂(C₆H₅O₃)(OH)₂]⁻", "what": "Exchange of hydroxide, oxide or water for C₆H₆O₃, to give W(VI) with 1 × maltolate, at a net charge of −1", "ligand": {"name": "maltolate", "as_a_neutral_molecule": "C₆H₆O₃", "SMILES_without_its_movable_protons,_and_with_its_donors_numbered": "Cc1occc(=[O:1])c1[O-:2]"}, "about": "An equilibrium in water at 25 °C and infinite dilution, of the sort that decides what wet etches, cleans and polishes dissolve and keep in solution. A complex here has one central atom, and is given in its lowest form found, with whatever number of bound waters that has. Ions and ligands are crossed to fill series, so many of these species would really precipitate, polymerise or react further, or form too slowly to be seen, and none of that is considered.", "series": ["Exchange of hydroxide, oxide or water for C₆H₆O₃, to give M(VI) with 1 × maltolate, at a net charge of −1", "Exchange of hydroxide, oxide or water for L, with a charge of 0, to give W(VI) with 1 × L, at a net charge of −1", "Exchange of hydroxide, oxide or water for C₆H₆O₃, to give W(VI) with n × maltolate, at a net charge of −1", "Exchange of hydroxide, oxide or water for C₆H₆O₃, to give W(VI) with 1 × maltolate, at a net charge of q"], "method": {"solvent": "There are two models of the water, both inside a continuum. The fuller one gives each solute 12 explicit outer waters, beyond any that are bound to its centre. The other has no outer waters. The continuum has no hydrogen bonds, and hydrates small or highly charged ions too weakly, so without outer waters a reaction that neutralises charge is often too favourable by many powers of ten.", "structures": "The learned potential OrbMol-v2, with a cheap continuum and corrections from DFT, searched the number of bound waters, the donors, the protons' places, the shape and the conformation. The lowest forms were then relaxed in B3LYP-D4 by PySCF, in C-PCM water with SMD's radii, with def2-SVP on H to F, def2-TZVP on heavier atoms (less the main groups' f functions), and diffuse functions on N, chalcogens and halogens. They were ranked by their free energy in ωB97M-V, the main method, less 8 kJ/mol for each bound water, which is our estimate of its gain from outer waters. The lowest was given outer waters, as were any close second and any likely form with one or two more bound waters, which may last only among outer ones. The lowest of those was then taken, by that method and the potential's vibrations, or by DFT's own where those were in doubt. It's used in every method. The model with no outer waters uses the form from which that cluster was begun, which needn't be its own lowest. Except under its clusters, a species is described below as it is with no outer waters.", "outer_waters": "The learned potential searched about 250 arrangements of the outer waters on that form, and B3LYP-D4 relaxed the whole of the likeliest cluster in which the solute keeps its protons and ligands. Its vibrations are from one-sided differences of DFT's forces, less the potential's estimate of their anharmonic error. A solute X has the chemical potential of X(H₂O)₁₂, less that of (H₂O)₁₂ at a twelfth of the liquid's concentration. One minimum so stands for the liquid's many arrangements. Bound waters may come off as it relaxes, which leaves more than 12 outer ones, and those further ones are subtracted at water's own chemical potential. The solute's conformation isn't searched again among the waters, so it may keep an inner hydrogen bond that they would really open. A free ligand, or an ion with only water's ligands, usually has the mean of two or three independent searches. Any CCSD(T) value with outer waters is ωB97M-V's, plus what CCSD(T) changes in the reaction without them, in which each proton is for this counted as H₃O⁺ less H₂O. There is none if a species has another form among the waters.", "free_energies": "All methods share the terms for nuclear motion: a rigid rotor with B3LYP-D4's unscaled harmonic vibrations, from differences of its forces, with Grimme's free-rotor entropy for modes under about 100 cm⁻¹. Small imaginary wavenumbers, which waters' nearly free turns often give, count as real. The terms include the spin's multiplicity and the symmetry number, which for a complex and its clusters is that of its donors on the nearest ideal polyhedron, halved if it's chiral and its ligand isn't. A linear complex has the whole molecule's, if that is larger. Other forms, conformers and orbital degeneracy aren't counted. Solutes are at 1 mol/L, and water is the pure liquid.", "stand_ins": "So it searched again, with a closed-shell element standing in for the centre, for the forms and outer waters of [WO₃(OH)]⁻, and for the forms and outer waters of [WO₂(C₆H₅O₃)(OH)₂]⁻. DFT relaxed both results with the real element, and the second was taken if it was clearly lower or a new form.", "energies": "Final energies are single points by PySCF, in the def2-TZVPD basis with density fitting, in SMD's continuum of water at 25 °C, with SMD18's radii for Br and I and at least 2 Å for each metal. Elements past Kr have def2's scalar-relativistic core potentials, and there is no other relativity, no spin–orbit coupling and no counterpoise correction. The second continuum is C-PCM, with 1.2 times the van der Waals radii (1.32 Å for H, and at least 2.4 Å for metals) and no surface tensions. The values in a vacuum are on the same structures. There most ions with two or more negative charges don't bind their last electrons, which only the basis holds in. CCSD(T) is a composite estimate of its basis limit in a vacuum, with ωB97M-V's solvation energy added: Hartree–Fock in quadruple zeta, MP2's correlation extrapolated from triple and quadruple zeta (both by PySCF), and Psi4's DLPNO-CCSD(T) less its local MP2 in triple zeta, with its normal cut-offs, but for a tight one on pairs and looser ones on triples. The bases are jun-cc-pV(n+d)Z for H, B to F and Al to Cl, cc-pwCVnZ for the d block, and aug-cc-pwCVnZ less its highest diffuse shell for the heavier p block, with core potentials from Cu on. The d block's outer cores and the heavier p block's d shells are correlated, and other cores are frozen. On 14 small reactions of ours, the local approximation was 0.014 eV (0.6% of their mean size) from canonical CCSD(T) on average, and at most 0.04 eV (3%), and bound every complex a little too weakly. The local approximation can err more for a metal's oxo ions than for other species. On seven such reactions it was within 0.04 eV of canonical CCSD(T) for four, and off by 1.0, 2.2 and 2.3 powers of ten for the rest, the last being for HMnO₄'s pKa with no outer waters, which it puts at −2.0 against the canonical −4.3 (about 50% off).", "water": "With outer waters, a water molecule's chemical potential is the step from (H₂O)₁₂ to (H₂O)₁₃, by the means of about 16 searches of each. Without them, it's that of one molecule in the continuum, at 55.34 mol/L.", "properties": "Charges, spins and Wiberg's bond orders are of ωB97M-V's orbitals in SMD, in intrinsic atomic orbitals that are built on the free atoms' Hartree–Fock orbitals. The frontier levels are that calculation's too, where the lowest empty one is often a diffuse state, and the dipole is about the centre of mass.", "tests": "Of 464 species that were searched again with twice the starts, 13 came out over 14 kJ/mol lower with outer waters, which is 2.5 powers of ten in a constant, and 13 as much higher. The largest fall was 25 kJ/mol. Of 925 searches of outer waters on ions that had several, 1 ended over 25 kJ/mol above their middle one, or the lower of two. Such a stray is left out, but wouldn't be noticed in a complex with a ligand, which nearly always has only one. In 189 reactions with no outer waters, ωB97M-V/def2-QZVPPD was 2.9 kJ/mol from the main method on average (4.2% of their free energies' mean size). In 189 reactions with no outer waters, ωB97M-V by Psi4 was 0.9 kJ/mol from the main method on average (1.3% of their free energies' mean size).", "runs": "The runs below include those on rival forms, whose warnings needn't apply to the forms that are used."}, "results": [{"model": "with 12 outer waters", "equation": "[WO₃(OH)]⁻ + C₆H₆O₃ ⇌ [WO₂(C₆H₅O₃)(OH)₂]⁻", "known_error": "We found too few measured constants of this sort to check it. As a rough guide, this is the check of our binding constants. Against 553 binding constants that were measured, or follow from measured constants, ωB97M-V's values with 12 outer waters were 2.5 powers of ten off on average (50% of their mean size), with a mean error of +1.8.", "scatter": "Independent searches of one solute's outer waters scatter by about 6 kJ/mol, which here is a standard deviation of about 1.4 in the value.", "log₁₀ K of exchange": {"ωB97M-V": 7.0, "PBE0-D3(BJ)": 3.2, "r²SCAN-D4": 5.9, "CCSD(T)": 6.6}, "agreement": "The 4 methods agree in sign, and span 3.8, or 54% of ωB97M-V's value. They share the structures and the model of the water, whose errors aren't in that spread."}, {"model": "with no outer waters", "equation": "[WO₃(OH)]⁻ + C₆H₆O₃ ⇌ [WO₂(C₆H₅O₃)(OH)₂]⁻", "known_error": "We found too few measured constants of this sort to check it. As a rough guide, this is the check of our binding constants. Against 553 binding constants that were measured, or follow from measured constants, ωB97M-V's values with no outer waters were 9.3 powers of ten off on average (185% of their mean size), with a mean error of +9.3.", "log₁₀ K of exchange": {"ωB97M-V": 3.0, "PBE0-D3(BJ)": 1.8, "r²SCAN-D4": 4.1, "LC-ωPBE-D3(BJ)": 2.9, "CCSD(T)": 2.6}, "agreement": "The 5 methods agree in sign, and span 2.3, or 77% of ωB97M-V's value. They share the structures and the model of the water, whose errors aren't in that spread.", "in_another_continuum": {"ωB97M-V in C-PCM": 5.2}}], "free_energy's_parts_kJ_per_mol": {"ωB97M-V energy in a vacuum": -66.3, "ωB97M-V SMD solvation": -3.4, "B3LYP-D4 nuclear motion, with spin and symmetry": 52.6, "total with no outer waters": -17.1, "ωB97M-V change to the model with outer waters": -23.0, "total with 12 outer waters": -40.1}, "species": [{"species": "[WO₃(OH)]⁻", "spin": "singlet", "coordination_number": 4, "shape": "tetrahedral", "bonds_to_the_centre": [{"donor": "O", "B3LYP-D4_lengths_Å": [1.763, 1.764, 1.764], "ωB97M-V_bond_orders": [1.48, 1.46, 1.46]}, {"donor": "OH", "B3LYP-D4_lengths_Å": [1.92], "ωB97M-V_bond_orders": [0.77]}], "ωB97M-V_charges_e": {"W": 2.06, "O, on average": -0.88, "OH": -0.44}, "most_positive_proton": {"on": "O", "ωB97M-V_charge_e": 0.421, "B3LYP-D4_bond_length_Å": 0.972}, "ωB97M-V_levels_eV": {"highest filled": -10.281, "lowest empty": 0.87}, "ωB97M-V_dipole_D": 5.67, "ωB97M-V_SMD_solvation_energy_kJ_per_mol": -296.2, "CCSD_T1_diagnostic": 0.0234, "B3LYP-D4_zero_point_energy_kJ_per_mol": 54.7, "symmetry_number": 3, "searched": {"relaxations by the learned potential": 528, "constitutions ranked by DFT": 26, "forms that DFT began to relax": 17}, "other_forms": [{"form": "[WO₂(OH)₃]⁻", "spin": "singlet", "shape": "trigonal bipyramidal", "donors": {"O": 2, "OH": 3}, "free_energy_above_it_with_no_outer_waters_kJ_per_mol": {"ωB97M-V": 18.7, "PBE0-D3(BJ)": 23.8, "r²SCAN-D4": 16.5, "LC-ωPBE-D3(BJ)": 19.2}}, {"form": "[WO₂(OH)₃(H₂O)]⁻", "spin": "singlet", "shape": "octahedral", "donors": {"O": 2, "OH": 3, "H₂O": 1}, "free_energy_above_it_with_no_outer_waters_kJ_per_mol": {"ωB97M-V": 30.1, "PBE0-D3(BJ)": 40.4, "r²SCAN-D4": 26.9, "LC-ωPBE-D3(BJ)": 34.2}}], "forms_compared_with_outer_waters": {"about": "Each is from its own search, and as DFT left it. Their free energies are by ωB97M-V and the learned potential's vibrations, and are unsure by about 10 kJ/mol. ", "forms": [{"form": "[WO₃(OH)]⁻", "spin": "singlet", "shape": "tetrahedral", "donors": {"O": 3, "OH": 1}, "free_energy_kJ_per_mol": 0}, {"form": "[WO₂(OH)₃(H₂O)]⁻", "spin": "singlet", "shape": "octahedral", "donors": {"O": 2, "OH": 3, "H₂O": 1}, "free_energy_kJ_per_mol": 12}]}, "its_clusters_with_outer_waters": [{"hydrogen_bonds_given_to_the_outer_waters": 1, "hydrogen_bonds_taken_from_them": 6, "ωB97M-V_charge_on_them_e": -0.22, "B3LYP-D4_bonds_to_the_centre_Å": {"O": [1.767, 1.769, 1.77], "OH": [1.892]}, "ωB97M-V_chemical_potential_less_that_with_no_outer_waters_kJ_per_mol": 5.7}, {"hydrogen_bonds_given_to_the_outer_waters": 1, "hydrogen_bonds_taken_from_them": 7, "ωB97M-V_charge_on_them_e": -0.25, "B3LYP-D4_bonds_to_the_centre_Å": {"O": [1.768, 1.771, 1.773], "OH": [1.878]}, "ωB97M-V_chemical_potential_less_that_with_no_outer_waters_kJ_per_mol": -3.4}]}, {"species": "C₆H₆O₃", "spin": "singlet", "the_ligands'_movable_protons_are_on": {"phenolic O": 1}, "most_positive_proton": {"on": "O", "ωB97M-V_charge_e": 0.414, "B3LYP-D4_bond_length_Å": 0.978}, "ωB97M-V_most_negative_donor's_charge_e": -0.65, "ωB97M-V_levels_eV": {"highest filled": -8.84, "lowest empty": 0.68}, "ωB97M-V_dipole_D": 6.13, "ωB97M-V_SMD_solvation_energy_kJ_per_mol": -30.5, "CCSD_T1_diagnostic": 0.0155, "B3LYP-D4_zero_point_energy_kJ_per_mol": 293.5, "symmetry_number": 1, "searched": {"relaxations by the learned potential": 132, "constitutions ranked by DFT": 2, "forms that DFT began to relax": 2}, "its_clusters_with_outer_waters": [{"hydrogen_bonds_given_to_the_outer_waters": 1, "hydrogen_bonds_taken_from_them": 3, "ωB97M-V_charge_on_them_e": -0.08, "ωB97M-V_chemical_potential_less_that_with_no_outer_waters_kJ_per_mol": 12.6}, {"hydrogen_bonds_given_to_the_outer_waters": 1, "hydrogen_bonds_taken_from_them": 4, "ωB97M-V_charge_on_them_e": -0.12, "ωB97M-V_chemical_potential_less_that_with_no_outer_waters_kJ_per_mol": 14.4}, {"hydrogen_bonds_given_to_the_outer_waters": 1, "hydrogen_bonds_taken_from_them": 3, "ωB97M-V_charge_on_them_e": -0.07, "ωB97M-V_chemical_potential_less_that_with_no_outer_waters_kJ_per_mol": 21.1}]}, {"species": "[WO₂(C₆H₅O₃)(OH)₂]⁻", "spin": "singlet", "coordination_number": 6, "shape": "distorted octahedral", "opposite_each_other": ["O and carbonyl O of C₆H₅O₃", "O and phenolic O of C₆H₅O₃", "OH and OH"], "bonds_to_the_centre": [{"donor": "phenolic O of C₆H₅O₃", "B3LYP-D4_lengths_Å": [2.127], "ωB97M-V_bond_orders": [0.41]}, {"donor": "carbonyl O of C₆H₅O₃", "B3LYP-D4_lengths_Å": [2.33], "ωB97M-V_bond_orders": [0.23]}, {"donor": "O", "B3LYP-D4_lengths_Å": [1.751, 1.752], "ωB97M-V_bond_orders": [1.6, 1.57]}, {"donor": "OH", "B3LYP-D4_lengths_Å": [1.976, 1.976], "ωB97M-V_bond_orders": [0.69, 0.69]}], "ωB97M-V_charges_e": {"W": 2.05, "C₆H₅O₃": -0.5, "O, on average": -0.78, "OH, on average": -0.49}, "most_positive_proton": {"on": "O", "ωB97M-V_charge_e": 0.395, "B3LYP-D4_bond_length_Å": 0.969}, "ωB97M-V_levels_eV": {"highest filled": -8.427, "lowest empty": 0.481}, "ωB97M-V_dipole_D": 18.91, "ωB97M-V_SMD_solvation_energy_kJ_per_mol": -330.1, "CCSD_T1_diagnostic": 0.0206, "B3LYP-D4_zero_point_energy_kJ_per_mol": 352.5, "symmetry_number": 1, "searched": {"relaxations by the learned potential": 352, "constitutions ranked by DFT": 45, "forms that DFT began to relax": 19}, "other_forms": [{"form": "[WO₃(C₆H₅O₃)]⁻", "spin": "singlet", "shape": "trigonal bipyramidal", "donors": {"carbonyl O of C₆H₅O₃": 1, "phenolic O of C₆H₅O₃": 1, "O": 3}, "free_energy_above_it_with_no_outer_waters_kJ_per_mol": {"ωB97M-V": 6.3, "PBE0-D3(BJ)": -0.5, "r²SCAN-D4": 7.3, "LC-ωPBE-D3(BJ)": 5.1}}], "B3LYP-D4_harmonic_wavenumbers_cm⁻¹": "52 73 81 116 138 177 183 205 214 221 235 259 273 293 315 341 347 363 472 523 532 534 541 552 569 615 736 740 758 765 840 852 869 929 940 965 1034 1068 1104 1218 1276 1302 1370 1406 1415 1422 1498 1550 1613 1652 3032 3103 3167 3226 3249 3803 3805", "B3LYP-D4_atoms_Å": "W 0.000 0.000 0.000; C -0.597 3.882 -3.304; C -0.834 3.849 -1.839; O -1.270 5.028 -1.325; C -1.533 5.186 -0.027; C -1.385 4.176 0.875; C -0.935 2.907 0.411; O -0.757 1.882 1.144; C -0.656 2.768 -1.004; O -0.236 1.579 -1.405; H -1.525 4.144 -3.839; H 0.159 4.644 -3.555; H -0.248 2.903 -3.653; H -1.870 6.196 0.210; H -1.608 4.342 1.929; O 0.553 -1.162 -1.188; O -1.945 -0.207 -0.281; O 1.727 0.895 0.347; O -0.012 -0.836 1.538; H -2.306 0.244 -1.058; H 2.008 1.537 -0.322", "its_clusters_with_outer_waters": [{"hydrogen_bonds_given_to_the_outer_waters": 1, "hydrogen_bonds_taken_from_them": 7, "ωB97M-V_charge_on_them_e": -0.34, "B3LYP-D4_bonds_to_the_centre_Å": {"phenolic O of C₆H₅O₃": [2.196], "carbonyl O of C₆H₅O₃": [2.236], "O": [1.746, 1.76], "OH": [1.954, 1.985]}, "ωB97M-V_chemical_potential_less_that_with_no_outer_waters_kJ_per_mol": -5.8}], "the_first_cluster's_B3LYP-D4_atoms_Å": "W 0.000 0.000 0.000; C -2.180 3.864 -2.722; C -1.490 3.872 -1.407; O -1.464 5.088 -0.808; C -0.900 5.287 0.384; C -0.317 4.278 1.090; C -0.315 2.973 0.527; O 0.174 1.941 1.097; C -0.906 2.796 -0.776; O -0.874 1.563 -1.272; H -3.126 4.423 -2.654; H -1.554 4.347 -3.491; H -2.388 2.835 -3.037; H -0.970 6.325 0.710; H 0.126 4.470 2.067; O -0.368 -1.265 -1.167; O -1.772 0.028 0.823; O 1.660 0.657 -0.868; O 0.824 -0.775 1.331; H -2.517 0.105 0.184; H 1.539 1.074 -1.735; O -3.499 0.699 -1.253; H -3.772 0.053 -1.949; H -2.616 1.023 -1.531; O 3.335 1.130 3.021; H 3.338 1.579 2.141; H 4.160 1.413 3.442; O -3.095 1.945 2.306; H -3.588 2.368 1.565; H -2.463 1.345 1.849; O 3.281 2.346 0.528; H 2.772 3.164 0.631; H 2.683 1.745 0.015; O -2.322 -3.107 -0.195; H -3.121 -2.612 0.104; H -1.742 -2.441 -0.615; O -4.663 -1.861 0.637; H -4.668 -1.274 1.434; H -5.327 -2.541 0.826; O -4.541 2.842 0.095; H -4.245 2.097 -0.482; H -4.210 3.642 -0.339; O -4.755 -0.189 2.830; H -4.401 -0.627 3.619; H -4.174 0.603 2.697; O -3.995 -1.144 -3.214; H -3.043 -1.210 -3.492; H -4.461 -0.790 -3.986; O -0.183 1.241 -3.911; H -0.438 1.417 -2.973; H -0.609 1.948 -4.418; O -1.331 -1.294 -3.748; H -0.987 -0.403 -3.987; H -1.002 -1.400 -2.826; O -0.597 -3.226 2.037; H -1.241 -3.232 1.293; H -0.062 -2.426 1.871"}], "run_times": ["a search by a learned potential (OrbMol-v2, with a cheap continuum), with single points by B3LYP-D4 in C-PCM water in PySCF, 3 runs (3 to 15 atoms): 18 to 154 s each on 8 vCPUs (AMD EPYC, Intel Xeon).", "relaxation of the likeliest forms by B3LYP-D4 in C-PCM water, in PySCF, 3 runs (3 to 15 atoms): 17 to 198 s each on 4 vCPUs (AMD EPYC, Intel Xeon).", "a search by a learned potential (OrbMol-v2, with a cheap continuum), with single points and forces by B3LYP-D4 in C-PCM water in PySCF, 2 runs (15 to 27 atoms): 215 to 1,272 s each on 8 vCPUs (AMD EPYC, Intel Xeon).", "relaxation of the likeliest forms by B3LYP-D4 in C-PCM water, in PySCF, 5 runs (12 to 24 atoms): 144 to 953 s each on 8 vCPUs (AMD EPYC, Intel Xeon).", "a search by a learned potential (OrbMol-v2, with a cheap continuum and a closed-shell stand-in for the centre), with single points by B3LYP-D4 in C-PCM water in PySCF (15 atoms): 76 s on 8 vCPUs (AMD EPYC).", "a search by a learned potential (OrbMol-v2, with a cheap continuum and a closed-shell stand-in for the centre), with single points and forces by B3LYP-D4 in C-PCM water in PySCF, 2 runs (15 to 27 atoms): 191 to 1,205 s each on 8 vCPUs (AMD EPYC, Intel Xeon).", "vibrations by B3LYP-D4 in C-PCM water, in PySCF, 4 runs (3 to 12 atoms): 5 to 345 s each on 4 vCPUs (AMD EPYC).", "def2-TZVPD single points in PySCF, in four functionals in SMD water, and in ωB97M-V also in C-PCM and a vacuum, 9 runs (3 to 21 atoms): 11 to 1,119 s each on 4 vCPUs (AMD EPYC, Intel Xeon).", "a search for forms with more bound waters by a learned potential (OrbMol-v2, with a cheap continuum), with single points by B3LYP-D4 in C-PCM water in PySCF, 2 runs (15 to 24 atoms): 35 to 96 s each on 8 vCPUs (AMD EPYC).", "a search of outer waters by a learned potential (OrbMol-v2, with a cheap continuum), 8 runs (42 to 57 atoms): 516 to 1,215 s each on 32 vCPUs (AMD EPYC, Intel Xeon).", "relaxation with outer waters by B3LYP-D4 in C-PCM water, in PySCF, 13 runs (42 to 57 atoms): 523 to 3,610 s each on 16 vCPUs (AMD EPYC, Intel Xeon).", "a search of outer waters by a learned potential (OrbMol-v2, with a cheap continuum), with a closed-shell stand-in for the centre, 5 runs (42 to 57 atoms): 504 to 1,258 s each on 32 vCPUs (AMD EPYC, Intel Xeon).", "def2-TZVPD single points in PySCF, in three functionals in SMD water, 7 runs (42 to 51 atoms): 573 to 1,669 s each on 16 vCPUs (AMD EPYC, Intel Xeon).", "vibrations with outer waters by B3LYP-D4 in C-PCM water, in PySCF, 11 runs (42 to 57 atoms): 1,224 to 2,824 s each on 32 vCPUs (AMD EPYC, Intel Xeon).", "vibrations by B3LYP-D4 in C-PCM water, in PySCF, 3 runs (15 to 21 atoms): 159 to 618 s each on 16 vCPUs (AMD EPYC).", "def2-TZVPD single points in PySCF, in four functionals in SMD water, and in ωB97M-V also in C-PCM and a vacuum (24 atoms): 1,046 s on 8 vCPUs (AMD EPYC).", "def2-TZVPD single points in PySCF, in three functionals in SMD water (57 atoms): 1,575 s on 32 vCPUs (AMD EPYC)."]}